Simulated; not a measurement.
{"formula": "YRh3As", "space_group": "I4mm", "property": "plasma frequency and Fermi velocity", "method": {"name": "r²SCAN", "program": "The DFT code and BoltzTraP2 26.3.1", "known_error": "In our tests on 28 metals, its plasma frequencies missed the measured ones by 13% in the median and were mostly too high, most of all in the magnets Fe and FeSn, at 1.7 and 2.6 times the measured."}, "notes": ["BoltzTraP2 interpolated the bands from 210 irreducible k-points. The sums over the Fermi surface are at 300 K, without spin–orbit coupling. The plasma frequency is Drude's, unscreened. All electrons are taken to have one mean free path λ, which isn't calculated. Correlations that make electrons heavier are left out."], "structure": {"cell": {"a": 3.993, "c": 10.805}, "sites": [["Y", "2a", 0, 0, 0], ["Rh", "2a", 0, 0, 0.4176], ["Rh", "4b", 0, 0.5, 0.2543], ["As", "2a", 0, 0, 0.6312]], "relaxed_in": "r²SCAN", "starting_structure": "a calculated one from the Alexandria database"}, "values": {"plasma_frequency_eV": 3.43, "rms_fermi_velocity_1e5_m_per_s": 4.18, "resistivity_times_mean_free_path_1e-16_ohm_m2": 18.2, "lowest_plasma_frequency_eV": 3.41, "highest_plasma_frequency_eV": 3.46, "resistivity_times_mean_free_path_along_best_axis_1e-16_ohm_m2": 17.9, "resistivity_times_mean_free_path_along_worst_axis_1e-16_ohm_m2": 18.7}, "ground_state": {"method": "r²SCAN", "program": "dft", "energy_above_hull_meV_per_atom": 39, "magnetic_order": "none"}, "notes_on_the_results": {"notes": ["The plasma frequency is 3.41 eV in the ab plane and 3.46 along c, with a root mean square of 3.43. On their own k-mesh, these sums have 0.44 states per eV and atom at the Fermi level.", "The resistivity times λ is 17.9 × 10⁻¹⁶ Ω m² in the ab plane and 18.7 along c, with a harmonic mean of 18.2."]}, "run_times": {"this_property": ["r²SCAN single point with band energies, 3 runs (5 atoms, 512 k-points): from 13 s (bands at 89 k-points) to 26 s (bands at 320 k-points) on 4 vCPUs (AMD EPYC), summing to 56 s.", "BoltzTraP2, band interpolation and Boltzmann transport, 2 runs (5 atoms, 6 bands): 6 s (89 irreducible k-points) and 6 s (210 irreducible k-points) on 4 vCPUs (Intel Xeon).", "Together these used 4.5 vCPU-minutes."]}}